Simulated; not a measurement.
{"formula": "C10H24Cl4CuN4S2", "space_group": "P-1", "property": "band gap", "method": {"name": "HSE06, without phonons or spin–orbit coupling", "program": "dft", "known_error": "In our tests on 44 magnetic insulators of 3d metals, HSE06 missed the measured gap, mostly an edge of absorption, by 0.7 eV on average, and was usually too wide."}, "notes": ["Whether the gap is direct is judged in the zone of the magnetic cell, which is twice as large as the crystal's primitive cell and folds its bands.", "Excitations within a partly filled d shell can absorb light far below this gap.", "The remaining notes are on the crystal's structure and ground state.", "r²SCAN binds monovalent Cu in halides too weakly against divalent Cu and the metal, by 0.3 to 0.5 eV for each Cu atom in our tests against measurement. So it makes the real CuCl, CuBr and CuI unstable, and halides with less Cu too stable.", "r²SCAN+rVV10 can choose the wrong magnetic order, or give one to a crystal that really has none."], "structure": {"cell": {"a": 7.556, "b": 7.88, "c": 8.728, "alpha": 102.25, "beta": 93.23, "gamma": 114.34}, "sites": [["N", "2i", 0.027, 0.4852, 0.8035], ["N", "2i", 0.3568, 0.6859, 0.8341], ["H", "2i", 0.0559, 0.3964, 0.8602], ["H", "2i", 0.113, 0.5313, 0.2127], ["H", "2i", 0.164, 0.1461, 0.6497], ["H", "2i", 0.2185, 0.0234, 0.4786], ["H", "2i", 0.2911, 0.4387, 0.538], ["H", "2i", 0.3907, 0.0749, 0.8219], ["H", "2i", 0.357, 0.3155, 0.3769], ["H", "2i", 0.3896, 0.6011, 0.8922], ["H", "2i", 0.4218, 0.7399, 0.4347], ["H", "2i", 0.4325, 0.9419, 0.6465], ["H", "2i", 0.4726, 0.8097, 0.8294], ["H", "2i", 0.4873, 0.6156, 0.273], ["Cu", "1a", 0, 0, 0], ["C", "2i", 0.1717, 0.6449, 0.788], ["C", "2i", 0.2785, 0.1096, 0.6016], ["C", "2i", 0.3292, 0.992, 0.6988], ["C", "2i", 0.412, 0.4067, 0.4989], ["C", "2i", 0.4582, 0.2945, 0.6045], ["S", "2i", 0.1006, 0.7867, 0.6959], ["Cl", "2i", 0.218, 0.944, 0.1441], ["Cl", "2i", 0.2433, 0.3044, 0.0069]], "relaxed_in": "r²SCAN+rVV10", "starting_structure": "a measured one from the Crystallography Open Database"}, "values": {"band_gap_eV": 3.04, "gap_type": "indirect, but nearly direct", "least_direct_gap_eV": 3.06, "sizes_of_the_largest_moments_within_atomic_spheres_μB": {"Cu": 0.65}}, "ground_state": {"method": "r²SCAN+rVV10", "program": "dft", "energy_above_hull_meV_per_atom": 144, "band_gap_eV": 1.37, "magnetic_order": "antiferromagnetic"}, "notes_on_the_results": {"notes": ["The remaining notes are on the crystal's structure and ground state.", "Its volume ends 5% smaller than in the measured structure from which it began. The calculation leaves out thermal and zero-point expansion."]}, "run_times": {"this_property": ["HSE06 single point with band energies (90 atoms, 6 k-points, bands at 6 k-points, spin-polarised): 2.4 min on 32 vCPUs (AMD EPYC)."]}}